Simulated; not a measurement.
{"formula": "Na2ZrSi2O7", "space_group": "P-1", "property": "lattice thermal conductivity", "of": {"temperature_K": 300}, "method": {"name": "the phonons' Boltzmann equation with three-phonon, four-phonon and isotope scattering, and wave-like tunnelling between branches, on forces from r²SCAN", "program": "The DFT code, phono3py 4.13 and FourPhonon 1.3, with our own scripts for the force constants", "known_error": "In our test of r²SCAN near 300 K on 7 crystals with such strongly damped phonons, it was typically a factor of 1.4 from the measured value, and mostly too low."}, "notes": ["The conductivity is a mean over directions, for the perfect lattice as it is at 0 K, whether or not that survives to this temperature.", "The force constants were fitted to the forces in 142 randomly displaced supercells, with Born charges found by perturbation theory with r²SCAN.", "The strongest bonds set the cubic forces' share, which says little of a loosely held atom.", "The carriers' medians are weighted by the heat that each mode carries, and that of the free path needn't be the product of the other two. These medians follow whichever modes still carry the heat, so more scattering can raise them.", "Branches are counted from the lowest at each wavevector.", "The phonons' mesh has 245 wavevectors, and a listed mode's share of the heat is that of all its equivalent wavevectors together. The modes nearest Γ also stand for the longer waves that the mesh misses, so their shares, and those of the lowest frequencies, depend on the mesh. The four-phonon rates are sampled at random, so the lifetime and share of a mode that is scattered mostly that way can be far off.", "Tunnelling between branches is in the conductivity, and is left out of the shares of the heat and of the medians.", "An element's sites are numbered in the order in which the structure lists them.", "Wavevectors q are in the reciprocal axes of the conventional cell.", "The remaining notes are on the crystal's structure and ground state.", "The gap in r²SCAN is typically 20 to 30% too narrow, by our tests."], "caution": "Some of these results are doubtful; see the notes after them.", "values": {"conductivity_W_per_m_K": 1.9, "conductivity_by_axis_W_per_m_K": {"a": 2.1, "b": 1.9, "c": 1.8}, "principal_conductivities_W_per_m_K": [1.7, 2.0, 2.1], "isotopically_pure_conductivity_W_per_m_K": 2.0, "conductivity_in_100_nm_grains_W_per_m_K": 1.8, "conductivity_by_axis_within_one_100_nm_grain_W_per_m_K": {"a": 1.9, "b": 1.7, "c": 1.7}, "frequency_below_which_heat_is_carried_in_100_nm_grains_cm-1": {"50%": 77, "90%": 434}, "percent_of_heat_by_the_lowest_three_branches_in_100_nm_grains": 55, "lattice_thermal_diffusivity_mm2_per_s": 0.83, "isochoric_heat_capacity_MJ_per_m3_K": 2.36, "heat_carriers": {"median_free_path_nm": 6.4, "median_speed_km_per_s": 3.1, "median_lifetime_ps": 2.0, "percent_of_heat_capacity_that_carries_half_the_heat": 0.98}, "frequency_below_which_heat_is_carried_cm-1": {"50%": 69, "90%": 408}, "percent_of_heat_by_frequency_cm-1": {"0 to 100": 63, "100 to 200": 13, "200 to 300": 8, "300 to 400": 6, "400 to 500": 5, "500 to 600": 2, "over 600": 4}, "percent_of_heat_by_branch": {"1": 23, "2": 27, "3": 10, "4": 3, "5": 1, "6": 1, "7 to 72": 34}, "modes_that_carry_the_most_heat": [{"branch": 1, "at": "q = (0, 1/7, 0)", "equivalent_wavevectors": 2, "frequency_cm-1": 28, "speed_km_per_s": 4.4, "lifetime_ps": 14, "percent_of_heat": 3.7}, {"branch": 2, "at": "q = (0, 1/7, 0)", "equivalent_wavevectors": 2, "frequency_cm-1": 35, "speed_km_per_s": 4.6, "lifetime_ps": 13, "percent_of_heat": 3.7}, {"branch": 2, "at": "q = (1/7, 0, 0)", "equivalent_wavevectors": 2, "frequency_cm-1": 40, "speed_km_per_s": 4.3, "lifetime_ps": 10, "percent_of_heat": 3.4}, {"branch": 2, "at": "q = (0, 0, 1/5)", "equivalent_wavevectors": 2, "frequency_cm-1": 30, "speed_km_per_s": 3.6, "lifetime_ps": 12, "percent_of_heat": 2.3}, {"branch": 3, "at": "q = (0, 1/7, 0)", "equivalent_wavevectors": 2, "frequency_cm-1": 46, "speed_km_per_s": 5.9, "lifetime_ps": 4.7, "percent_of_heat": 2.2}, {"branch": 3, "at": "q = (1/7, 0, 0)", "equivalent_wavevectors": 2, "frequency_cm-1": 53, "speed_km_per_s": 5.5, "lifetime_ps": 3.2, "percent_of_heat": 1.7}, {"branch": 1, "at": "q = (1/7, 0, 0)", "equivalent_wavevectors": 2, "frequency_cm-1": 29, "speed_km_per_s": 3.5, "lifetime_ps": 8.1, "percent_of_heat": 1.7}, {"branch": 2, "at": "q = (1/7, 1/7, 0)", "equivalent_wavevectors": 2, "frequency_cm-1": 44, "speed_km_per_s": 3.6, "lifetime_ps": 8.5, "percent_of_heat": 1.6}], "heat_capacity_weighted_anharmonic_linewidth_percent_of_frequency": 4.1, "cubic_forces_at_classical_thermal_displacements_percent_of_harmonic": 14, "four_phonon_percent_of_heat_carrying_phonons_scattering": 18, "tunnelling_percent_of_conductivity": 30}, "structure": {"cell": {"a": 5.436, "b": 6.579, "c": 8.836, "alpha": 71.28, "beta": 87.13, "gamma": 85.51}, "sites": [["Na", "2i", 0.2426, 0.382, 0.1009], ["Na", "2i", 0.2624, 0.153, 0.5052], ["Zr", "2i", 0.2824, 0.791, 0.2714], ["Si", "2i", 0.1806, 0.5618, 0.664], ["Si", "2i", 0.2737, 0.8509, 0.8542], ["O", "2i", 0.0327, 0.0083, 0.7943], ["O", "2i", 0.1036, 0.5042, 0.3235], ["O", "2i", 0.215, 0.6156, 0.8339], ["O", "2i", 0.2084, 0.7801, 0.5137], ["O", "2i", 0.3358, 0.7812, 0.0412], ["O", "2i", 0.3817, 0.3719, 0.6607], ["O", "2i", 0.4781, 0.0691, 0.2521]], "relaxed_in": "r²SCAN", "starting_structure": "a measured one from the Crystallography Open Database"}, "ground_state": {"method": "r²SCAN", "program": "dft", "energy_above_hull_meV_per_atom": 0, "magnetic_order": "none"}, "notes_on_the_results": {"notes": ["The direction of the lowest principal value lies 31° from c.", "The conductivity would be 19% higher without four-phonon scattering, and unchanged in the relaxation-time approximation.", "Our own correction for the longest sound waves, which phono3py's mesh samples poorly, gives 11% of the conductivity.", "The grains' walls are taken to scatter every phonon. The conductivity in grains includes 0.58 W/(m K) of tunnelling, which was calculated again with the walls' scattering added to the modes' widths. The values by axis within one grain include tunnelling.", "Tunnelling isn't calculated again for the mean values without four-phonon scattering and with one isotope of each element, but is held at 0.58 W/(m K).", "By the fitted force constants, the lowest optical mode at Γ is 66 cm⁻¹, with 49% of its kinetic energy on O (20% on O1), 26% on Na (26% on Na1) and 19% on Zr; and the lowest mode of the waves that double the cell, at q = (1/2, 1/2, 0), is 44 cm⁻¹, with 52% of its kinetic energy on O (13% on O3 and 12% on O5), 23% on Zr and 20% on Na (19% on Na1). A mode can be low because its atoms are heavy, so these shares needn't show which atom is held most loosely.", "At 300 K its phonons are strongly damped. Heat then also shifts their frequencies, which is left out, and can change the value by a third or more.", "A separate calculation of its harmonic spectrum, by frozen waves, found no imaginary mode at its own wavevectors."]}, "run_times": {"this_property": ["Drawing of randomly displaced supercells: 4 s on 4 vCPUs (AMD EPYC).", "r²SCAN single point, 142 runs: from 6 s (72 atoms, 4 k-points) to 22 s (120 atoms, 6 k-points) on 16 vCPUs (AMD EPYC), summing to 27 min.", "r²SCAN single point, 4 runs: from 13 s (72 atoms, 3 k-points) to 20 s (96 atoms, 2 k-points) on 4 vCPUs (AMD EPYC), summing to 67 s.", "r²SCAN DFPT permittivity and Born charges with their ground state (24 atoms, 45 k-points, further k-points of its own for the field's response): 19 s on 16 vCPUs (AMD EPYC).", "phono3py and FourPhonon, phonon Boltzmann transport with three-phonon scattering and randomly sampled four-phonon processes, after a fit of force constants to given forces (24 atoms, 245 three-phonon q-points): 32 min on 16 vCPUs (AMD EPYC).", "Together these used 16 vCPU-hours."]}}